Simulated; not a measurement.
{"formula": "K2CaNpSe4", "space_group": "P2/m", "property": "Mössbauer parameters", "of": {"nucleus": "237Np"}, "method": {"name": "r²SCAN+rVV10", "program": "dft", "known_error": "In our tests its isomer shifts missed 6 measured ones by 6 mm/s on average, of a range of 92."}, "notes": ["The parameters are for atoms at rest. They are calculated with harder PAW data than usual. Velocities are for the γ ray of 59.54 keV. The coupling is eQVzz, for the ground level's tabulated quadrupole moment Q of +3886 mb (Stone, IAEA, INDC(NDS)-0833, 2021).", "The isomer shift is against NpAl₂, from the density at the nucleus by a straight line that is fitted to the measured shifts of 6 sites. So few sites, of which only one is in a metal, make the known error itself unsure. The one of Np(VI) was missed by 16 mm/s when it was left out of the fit. We haven't compared this nucleus's calculated couplings with measured ones.", "Spin–orbit coupling is left out, which can move the gradients at and beside Np. In our tests it moved some heavy elements' by next to nothing, and Bi's in Bi₂Se₃ by over half.", "The gradients are those of the magnetic state, whose order, uneven filling of the orbitals or slight distortion can give a site a gradient or an asymmetry that the structure's symmetry forbids.", "The remaining notes are on the crystal's structure and ground state.", "A partly filled 5f shell has several states in r²SCAN, and a calculation can end in one that is up to 0.1 eV per atom above the lowest, with another gap and another ranking of the magnetic orders.", "The ground state's moments on neptunium are the spins alone, without the orbital moments that spin–orbit coupling brings. The real moments on neptunium, and their order, may be quite different, or they may vanish.", "r²SCAN puts the filled 5f levels of neptunium too high and the empty ones too low, so the real gap may be much wider than r²SCAN's.", "r²SCAN+rVV10 can choose the wrong magnetic order, or give one to a crystal that really has none."], "caution": "The crystal's structure or ground state is in some doubt; see the notes after the results.", "values": {"sites": {"Np": {"isomer_shift_mm_per_s": 0, "quadrupole_coupling_mm_per_s": null}}}, "structure": {"cell": {"a": 7.314, "b": 4.262, "c": 7.898, "beta": 107.84}, "sites": [["K", "1a", 0, 0, 0], ["K", "1e", 0.5, 0.5, 0], ["Ca", "1f", 0, 0.5, 0.5], ["Np", "1g", 0.5, 0, 0.5], ["Se", "2m", 0.251, 0, 0.7074], ["Se", "2n", 0.2737, 0.5, 0.2922]], "relaxed_in": "r²SCAN+rVV10", "starting_structure": "a calculated one from the Alexandria database"}, "ground_state": {"method": "r²SCAN+rVV10", "program": "dft", "energy_above_hull_meV_per_atom": 0, "magnetic_order": "ferromagnetic", "kind_of_order_is_decided_in_this_method": false}, "notes_on_the_results": {"notes": ["At Np the calculation gives a quadrupole coupling eQVzz of −29.94 mm/s, from Vzz = −15.3 at 28° to its shortest bond (to Se) and η = 0.37, with Vzz in 10²¹ V/m².", "No quadrupole coupling is given as a value, since the f shell may be partly filled, and this calculation can't be relied on for which of its orbitals are filled.", "No hyperfine field is given, since at Np it usually comes mostly from the 5f electrons' orbital moment, which needs spin–orbit coupling.", "The remaining notes are on the crystal's structure and ground state.", "The magnetic order is undecided, since the states that were compared may fill their orbitals differently."]}, "run_times": {"this_property": ["r²SCAN+rVV10 single point with electric field gradients (8 atoms, 168 k-points, spin-polarised, 800 eV cutoff): 2.2 min on 16 vCPUs (Intel Xeon)."]}}